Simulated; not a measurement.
{"formula": "ZrHTeI", "space_group": "R3m", "property": "refractive index and optical absorption", "method": {"name": "r²SCAN+rVV10 by independent particles, moved to HSE06's gap, without excitons, local fields, phonons or spin–orbit coupling", "program": "dft", "known_error": "In our tests on 54 crystals with direct gaps over 1.2 eV, it missed the refractive index measured below the gap by 3% on average, while Abbe numbers were about a quarter too high, and absorption near the edge was often only half the measured."}, "notes": ["Local fields would lower the index and the absorption most for light polarised perpendicular to its layers. In our tests on four layered semiconductors, that index less the one within the layers was 0.2 to 0.6 too high, so a large birefringence may be half the real one, and a small one many times too small or of the wrong sign.", "The onsets share the error of HSE06's gap. In our tests on 150 semiconductors to which it gave 1 to 4 eV, HSE06 missed the measured gap by 0.3 eV on average, and was up to about 1 eV too narrow in ionic ones.", "Coordinates of k are in the reciprocal axes of the conventional cell.", "The remaining notes are on the crystal's structure and ground state.", "The gap in r²SCAN+rVV10 is typically 20 to 30% too narrow, by our tests.", "With spin–orbit coupling a gap in r²SCAN+rVV10 is usually too narrow, so it needn't be nearer the real one than the gap without."], "caution": "Some of these results are doubtful; see the notes after them.", "structure": {"cell": {"a": 3.769, "c": 22.45}, "sites": [["Zr", "3a", 0, 0, 0], ["H", "3a", 0, 0, 0.3356], ["Te", "3a", 0, 0, 0.5807], ["I", "3a", 0, 0, 0.7593]], "relaxed_in": "r²SCAN+rVV10", "starting_structure": "a calculated one from the Alexandria database"}, "values": {"refractive_index_at_long_wavelengths": 3.04, "electronic_permittivity": 9.23, "refractive_index_at_589_nm": 3.57, "refractive_index_at_589_nm_by_polarisation": {"across c": 3.71, "along c": 3.28}, "birefringence_at_long_wavelengths": 0.2, "birefringence_at_589_nm": 0.424, "abbe_number": null, "onset_of_direct_absorption_at_1_per_μm_eV": 2.38, "onset_above_band_gap_eV": 0.54, "onset_of_direct_absorption_at_10_per_μm_eV": 2.42, "direct_absorption_at_589_nm_per_μm": 0, "efficiency_of_an_ideal_solar_cell_0.5_μm_thick_by_direct_absorption_percent": 10.8}, "ground_state": {"method": "r²SCAN+rVV10", "program": "dft", "energy_above_hull_meV_per_atom": 0, "magnetic_order": "none"}, "notes_on_the_results": {"notes": ["Every transition is moved up by 0.41 eV, which makes the least direct gap 2.38 eV, as in HSE06. The band gap in HSE06 is 1.84 eV, and without phonons nothing is absorbed between the two.", "The transition across r²SCAN+rVV10's least direct gap, at a point near k = (0.14, 0, 0.5), is allowed: its Kane energy 2|p|²/m is 1.20 eV, as a mean over polarisations.", "Up to 9 eV, the mean ε₂, smoothed by 0.1 eV, has peaks of 9.3 at 3.0 eV and 17 at 4.7 eV.", "The mean index rises by 0.5093 from 656 to 486 nm, for an Abbe number of 5.1, which doesn't count, since the crystal absorbs at or near those wavelengths.", "Sunlight (AM1.5G) offers 18.5 mA/cm² above the band gap of 1.84 eV, of which a film 500 nm thick on a mirror, with no reflection at its front, absorbs 7.7 by direct transitions. With only the radiative loss of a perfect absorber with that gap, a film's efficiency would be 10.8%. With so indirect a gap a real film also absorbs with a phonon's help, as silicon does, and could be far more efficient.", "Spin–orbit coupling, which is left out, narrows the least direct gap by 0.24 eV, and may move the onsets by as much."]}, "run_times": {"this_property": ["HSE06 single point with band energies (4 atoms, 196 k-points, bands at 5 k-points): 23 s on 16 vCPUs (AMD EPYC).", "r²SCAN+rVV10 single point with independent-particle optics (4 atoms, 242 k-points, 121-point k-mesh for the optics, 46 bands, k·p interpolation between the k-points): 18 s on 4 vCPUs (AMD EPYC).", "r²SCAN+rVV10 single point with independent-particle optics (4 atoms, 242 k-points, 1 k-point for the optics, 13 empty bands): 15 s on 4 vCPUs (AMD EPYC).", "Together these used 8.3 vCPU-minutes."]}}